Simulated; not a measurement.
{"formula": "Sr2Si5N8", "space_group": "Pmn2_1", "property": "relaxed structure and ground state", "method": {"name": "LAK", "program": "VASP 6.6.1", "in_general": "The crystal is relaxed with density functional theory in VASP, a plane-wave PAW code, using LAK, a meta-GGA functional, with spin. DFT starts from a learned potential's guess (PET-MAD or PET-OMat) where that lies near the starting structure, and from the starting structure too where the guess goes far. A few collinear magnetic orders are tried wherever a moment survives, and the relaxation keeps the starting symmetry unless such an order lowers it. All this is at 0 K, for perfectly ordered crystals, without zero-point energy, spin–orbit coupling, a Hubbard U or long-range dispersion forces. VASP gives the energies, forces and stresses, and our own optimiser moves the atoms and the cell, with the stress corrected for the finite cutoff."}, "structure": {"cell": {"a": 5.723, "b": 6.85, "c": 9.352}, "sites": [["Sr", "2a", 0, 0.1184, 0], ["Sr", "2a", 0, 0.1295, 0.3684], ["Si", "2a", 0, 0.5804, 0.9068], ["Si", "2a", 0, 0.598, 0.4666], ["Si", "2a", 0, 0.9453, 0.6905], ["Si", "4b", 0.2486, 0.6672, 0.1852], ["N", "2a", 0, 0.4141, 0.5951], ["N", "2a", 0, 0.5763, 0.0962], ["N", "2a", 0, 0.8086, 0.8454], ["N", "2a", 0, 0.8242, 0.5307], ["N", "4b", 0.2454, 0.0881, 0.6959], ["N", "4b", 0.2493, 0.5559, 0.3572]], "relaxed_in": "LAK", "starting_structure": "a calculated one from the Materials Project", "before_relaxation": {"space_group": "Pmn2_1", "cell": {"a": 5.708, "b": 6.839, "c": 9.331}, "sites": [["Sr", "2a", 0, 0.1175, 0], ["Sr", "2a", 0, 0.1288, 0.3683], ["Si", "2a", 0, 0.5801, 0.907], ["Si", "2a", 0, 0.5981, 0.4662], ["Si", "2a", 0, 0.9453, 0.6907], ["Si", "4b", 0.2483, 0.6672, 0.1852], ["N", "2a", 0, 0.4141, 0.5949], ["N", "2a", 0, 0.5747, 0.0964], ["N", "2a", 0, 0.8091, 0.8459], ["N", "2a", 0, 0.8251, 0.5301], ["N", "4b", 0.247, 0.0873, 0.6963], ["N", "4b", 0.2494, 0.5559, 0.3571]]}}, "values": {"volume_Å3_per_atom": 12.22, "density_g_per_cm3": 3.87, "formation_energy_eV_per_atom": -1.31, "band_gap_eV": 3.74, "least_direct_gap_eV": 3.77, "magnetic_order": "none"}, "notes_on_the_results": {"notes": ["Relaxed Sr₂Si₅N₈: space group Pmn2_1, 30 atoms in the primitive cell, 12.22 Å³ per atom, 3.87 g/cm³", "Neighbours: Sr1 has 10 N at 2.57 to 3.26 Å and 1 Si at 3.13 Å [1 more N at 3.82 Å]. Sr2 has 8 N (6 at 2.58 to 2.90 and 2 at 3.25 Å) and 4 Si (1 at 3.27, 1 at 3.34 and 2 at 3.35 Å) [2 more N at 3.38 Å]. Si1, Si2 and Si4 have 4 N at 1.66 to 1.78 Å [SiN₄ tetrahedron, angles 105 to 115°]. Si3 has 4 N (3 at 1.71 and 1 at 1.72 Å) [SiN₄ tetrahedron, angles 107 to 118°]. N1 has 3 Si (1 at 1.74 and 2 at 1.76 Å) and 1 Sr at 2.88 Å. N2 has 3 Si (2 at 1.76 and 1 at 1.77 Å) and 1 Sr at 3.26 Å. N3 and N4 have 2 Si at 1.66 to 1.72 Å (140 to 143° apart) and 3 Sr (1 at 2.57 to 2.58 and 2 at 2.90 Å). N5 has 2 Si at 1.68 and 1.71 Å (126° apart) and 3 Sr (1 at 2.64, 1 at 2.74 and 1 at 3.18 Å). N6 has 3 Si (1 at 1.77 and 2 at 1.78 Å) and 2 Sr at 2.97 and 3.25 Å. The shortest Si–Si distance is 2.85 Å and Sr–Sr 3.45 Å.", "Formation energy: −1.310 eV per atom, from fcc Sr (space group Fm-3m), Si (space group Fd-3m) and N₂ molecules.", "Magnetism: no moments survive from a start with parallel spins.", "Band gap (LAK): 3.74 eV, indirect, from a point near k = (0.01, 0.18, 0.01) to the zone-boundary point k = (0, 0.5, 0). At their nearest, the two edges' k-points lie 0.29 Å⁻¹ apart. The least direct gap is 3.77 eV, at Γ. Here k is in the reciprocal axes of the conventional cell."]}, "run_times": {"this_calculation": ["VASP, LAK single point (30 atoms, 18 k-points, spin-polarised, light settings): 6.6 min on 4 vCPUs (Intel Xeon).", "VASP, LAK single point (30 atoms, 72 k-points): 4.4 min on 16 vCPUs (Intel Xeon).", "The learned potential PET-OMat, finite-difference Hessian to precondition DFT's relaxation (30 atoms): 16 s on 4 vCPUs (AMD EPYC).", "VASP, LAK relaxation (30 atoms, 18 k-points, 4 steps): 5.0 min on 16 vCPUs (Intel Xeon).", "VASP, LAK single point with band energies (30 atoms, 36 k-points, bands at 90 k-points): 13 min on 16 vCPUs (Intel Xeon).", "Together these used 6.4 vCPU-hours."]}}